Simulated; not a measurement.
{"formula": "La2O2(SO4)", "space_group": "C2/c", "property": "electronic permittivity and Born charges", "method": {"name": "HSE06 perturbation theory, with the ions held, on the structure from r²SCAN", "program": "dft", "known_error": "In our tests of HSE06 on 19 crystals without moments, the electronic permittivity was typically 2% from the measured one, and at worst 35% too low."}, "notes": ["The indices and the reflectance, at normal incidence, hold well below the gap and above the vibrations, and the polarisability is by Clausius and Mossotti's relation. A single permittivity is a mean over directions, and the single index and the reflectance follow from the mean electronic permittivity. The principal indices are listed lowest first, and the birefringence is their spread.", "Tensors have x along a and y in the plane of a and b, and a Born tensor is that of the atom at its site's listed position, with a row for each direction of the field. An element's sites are numbered in the structure's order.", "The structure's stability wasn't tested in HSE06.", "The remaining notes are on the crystal's structure and ground state.", "The gap in r²SCAN is typically 20 to 30% too narrow, by our tests."], "structure": {"cell": {"a": 14.409, "b": 4.288, "c": 8.389, "beta": 107.05}, "sites": [["La", "8f", 0.1673, 0.0057, 0.0836], ["S", "4e", 0, 0.442, 0.25], ["O", "8f", 0.001, 0.2387, 0.3941], ["O", "8f", 0.0888, 0.3657, 0.7931], ["O", "8f", 0.2473, 0.4869, 0.6236]], "relaxed_in": "r²SCAN", "starting_structure": "a calculated one from the Materials Project"}, "values": {"electronic_permittivity": 3.39, "refractive_index": 1.84, "principal_refractive_indices": [1.799, 1.862, 1.864], "birefringence": 0.065, "reflectance_below_the_gap": 0.088, "electronic_polarisability_Å3_per_formula_unit": 13.1, "electronic_permittivity_tensor": [[3.26, 0, -0.07], [0, 3.48, 0], [-0.07, 0, 3.44]], "born_charges_e": [{"site": "La", "mean": 4.05, "tensor": [[3.73, -0.04, -0.15], [-0.03, 4.22, -0.18], [-0.15, 0, 4.2]]}, {"site": "S", "mean": 3.9, "tensor": [[3.95, 0, 0.04], [0, 3.89, 0], [0.05, 0, 3.85]]}, {"site": "O1", "mean": -1.74, "tensor": [[-1.66, -0.22, 0.09], [-0.22, -1.6, 0.72], [0.09, 0.76, -1.96]]}, {"site": "O2", "mean": -1.7, "tensor": [[-2.09, 0.75, -0.24], [0.68, -1.64, 0.22], [-0.24, 0.23, -1.36]]}, {"site": "O3", "mean": -2.56, "tensor": [[-1.96, -0.09, 0.28], [-0.06, -2.93, -0.08], [0.28, 0, -2.8]]}]}, "ground_state": {"method": "r²SCAN", "program": "dft", "energy_above_hull_meV_per_atom": 0, "magnetic_order": "none"}, "run_times": {"this_property": ["HSE06 single point (18 atoms, 12 k-points): 12 s on 16 vCPUs (AMD EPYC).", "HSE06 DFPT permittivity and Born charges with their ground state (18 atoms, 12 k-points): 3.2 min on 16 vCPUs (AMD EPYC).", "Together these used 55 vCPU-minutes."]}}